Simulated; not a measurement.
{"formula": "TbMn6Sn6", "space_group": "P6/mmm", "property": "magnetic ground state among collinear orders", "method": {"name": "r²SCAN", "program": "our DFT code", "known_error": "On metals of V to Ni other than oxides and halides in our tests, it told rightly whether a magnet has a net moment or is an antiferromagnet in 82 of 96, made strong magnets' net moments 14% too large on average, and gave moments to 13 of 22 that have no magnetic order. Its competing phases and elements may have used one too. Put on one zero, their energies agreed within 0.13 meV per atom in nine of ten, but about one magnetic run in fifty ended in another state."}, "notes": ["The moments are spins alone, and a site's is that within a sphere whose radius is about 0.4 of its atom's shortest bond.", "A label such as Sn1 counts that element's sites, in the structure's order.", "The values with spin–orbit coupling rest on a further run, with no atom moved and the spins started along c. All the others leave it out. That run, and the one without it on the same k-points, are VASP's in r²SCAN, since our DFT code can't add it with our PAW files that hold 4f electrons in the core. VASP's hold them there too.", "Moments that are too large can reverse the polarisation's sign, as they do in iron.", "Tb is calculated as trivalent, with its 4f electrons held in the core, so their moment and levels are left out. Its PAW file is pslibrary's, regenerated with an added f projector that was set by agreement with VASP.", "In our tests r²SCAN made most magnetic metals' net moments too large, a few by over half. A weak moment can be several times too large, and even a large one may not be real.", "The ground state's values with spin–orbit coupling are our DFT code's without it, plus the changes that VASP finds in r²SCAN, since our DFT code can't add it with our PAW files that hold 4f electrons in the core.", "r²SCAN's large moments on Mn made several metals' volumes over 5% too large in our tests."], "caution": "Some of these results are doubtful; see the notes after them.", "values": {"magnetic_order_without_4f_moments": "ferromagnetic", "kind_of_order_is_decided_in_this_method": false, "net_moment_without_4f_moments_μB_per_formula_unit": 20.9, "magnetisation_without_4f_moments_T": 0.95, "site_moments_without_4f_moments_μB": {"Tb": -0.21, "Mn": 3.74, "Sn1": -0.13, "Sn2": -0.11, "Sn3": -0.14}, "spin_polarisation_at_fermi_level_percent_without_4f_moments": -34, "with_spin_orbit": {"sizes_of_spin_moments_without_4f_moments_μB": {"Tb": 0.23, "Mn": 3.73}, "net_spin_moment_without_4f_moments_μB_per_formula_unit": 20.64}, "without_it_on_the_same_k_points": {"sizes_of_spin_moments_without_4f_moments_μB": {"Tb": 0.23, "Mn": 3.73}, "net_spin_moment_without_4f_moments_μB_per_formula_unit": 20.64}, "list_of_orders": [{"order": "parallel spins", "energy_meV_per_magnetic_atom": 0}, {"order": "spins opposed in none of the Mn–Mn pairs at 2.84 Å, all at 4.51 Å and none at 4.63 Å", "energy_meV_per_magnetic_atom": 0.8}, {"order": "spins opposed in 1/3 of the Mn–Mn pairs at 2.84 Å, 2/3 at 4.51 Å and 1/3 at 4.63 Å", "energy_meV_per_magnetic_atom": 8.1}, {"order": "spins opposed in none of the Mn–Mn pairs at 2.84 Å, all at 4.51 Å and all at 4.63 Å", "energy_meV_per_magnetic_atom": 21}]}, "structure": {"cell": {"a": 5.685, "c": 9.143}, "sites": [["Tb", "1a", 0, 0, 0], ["Mn", "6i", 0.5, 0, 0.2469], ["Sn", "2c", "1/3", "2/3", 0], ["Sn", "2d", "1/3", "2/3", 0.5], ["Sn", "2e", 0, 0, 0.3358]], "relaxed_in": "r²SCAN", "starting_structure": "a measured one from the Crystallography Open Database"}, "measured": ["The measured magnetic order is ferrimagnetic, with Tb moments opposite to those of Mn, by neutron diffraction, on a single crystal (Riberolles et al., Nature Communications, 2023). The calculation holds the 4f electrons of Tb in the core, and so leaves out their moments.", "The measured net moment is about 4 μB per formula unit, along c, at 2 K, by SQUID magnetometry, on a single crystal (Riberolles et al., arXiv:2110.14713, 2021). The calculation holds the 4f electrons of Tb in the core, and so leaves out their moments.", "The measured ordered moment of its Tb atoms is 8.6 μB, at a low temperature, by neutron scattering (quoted by DeStefano et al., arXiv:2502.04560, 2025). The calculation holds the 4f electrons of Tb in the core, and so leaves out their moments.", "A real order can be non-collinear, or repeat over a longer distance than any of the few arrangements that are calculated.", "A measured moment includes the orbital part, which a calculation without spin–orbit coupling leaves out.", "An ordered moment that is measured by neutrons includes the orbital part, and in an antiferromagnet is lowered by zero-point fluctuations of the spins, while a calculated one is the spin within a sphere."], "ground_state": {"method": "r²SCAN", "program": "our DFT code", "energy_above_hull_meV_per_atom": 5}, "notes_on_the_results": {"notes": ["By their coarse meshes of k-points, the list's energies can be several meV off.", "The polarisation is averaged over about 0.1 eV, and is negative since it favours the minority spin.", "Its volume ends 7% larger than in the measured structure from which it began, which is beyond the usual error.", "The magnetic order is undecided, since the lowest states are too close to rank with confidence. One of them has opposed spins and no net moment, and the values are for another.", "This is the lowest state found from 14 collinear starts. The list's distances and energies, per Mn, are from rougher runs with fewer k-points, on the structure relaxed from parallel spins. With the two compared states relaxed and with the full k-points, the best other state lies 0.4 meV per Mn higher. The best other state turns over less often than the simplest orders do, as with two layers up and two down. Against parallel spins, one of the simplest lies at +19.5 meV per Mn with the full k-points, and any that had only a rougher run may lie lower. The list leaves out further states, from +23 up."]}}